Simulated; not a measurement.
{"material": "Sn(100) on Al-ended AlB₂(0001) (aluminium diboride structure)", "family": "metal films on borides", "design": {"metal": "Sn(100)", "substrate": "AlB2(0001):Al"}, "interface": "Sn(100) on Al-ended AlB₂(0001) (aluminium diboride structure)", "metal_structure": "β-tin", "model": "A clean film on a clean face, at 0 K. It is strained to a common cell with at least six of its atoms to a layer, and never to a smaller one or a multiple of that, even where the two lattices match, so it usually meets the face at many different sites. The work of adhesion is the work to part them, or twice the metal's surface energy if that is less. The contact angle follows from it by the Young–Dupré equation.", "method": "r²SCAN+rVV10 with PAW at 450 eV, in the DFT code. The learned potential PET-MAD searched for the face's reconstruction and the film's placing, and DFT relaxed the lowest that it found, with the ceramic's lower half held and the film's outer layers rigid. There is no dipole correction. Each material's crystal and surface energy, and an insulator's band edges, were calculated once beforehand, and aren't among this design's timed runs.", "check_against_measurements": {"summary": "The work of adhesion was compared with published wetting, mostly read at second hand (Samsonov 1973, Passerone 2006 and 2007, and others). Nearly all is of liquid drops, whose works were divided by 0.78, the median ratio of the liquids' measured tensions to the calculated surface energies. On 18 pairs, changes were 1.21 J/m² off, against 1.36 for predicting none. All 18 were calculated to wet fully, though 13 were measured at over 90°, perhaps on oxidised faces. Each value is then twice the metal's surface energy, whatever the substrate. With one disputed pair, Cu on TiB₂, the method is no better than predicting no change. The height is unchecked. Those pairs are all on TiB₂, ZrB₂ and HfB₂, so the other borides are unchecked, as are films of Sb, Bi and compounds.", "properties": {"work of adhesion": {"bar": "missed, with an error in a change of 1.21 J/m² where at most 0.45 was allowed, and 55% of signs right where 80% were needed", "least_change_taken_as_resolved": "1.3 J/m²"}}}, "warnings": ["This face's ending names its highest atoms, or an ionic crystal's highest cation, which needn't make up its whole outer plane."], "work_of_adhesion_J_per_m2": 1.13, "work_to_part_J_per_m2": 1.13, "work_to_part_before_sides_relax_J_per_m2": 1.35, "work_to_part_by_PET_MAD_J_per_m2": 1.19, "given_back_as_sides_relax_J_per_m2": {"film": 0.15, "ceramic": 0.07}, "contact_angle_degrees": 26, "metal_surface_energy_J_per_m2": 0.59, "ceramic_surface_energy_mean_of_both_faces_J_per_m2": 1.58, "first_layer_above_highest_ceramic_atom_angstrom": 2.52, "first_layer_to_nearest_ceramic_atom": {"Sn–B": {"least_angstrom": 4.14, "mean_angstrom": 4.34, "film_atoms": 10, "film_atoms_near_the_least": 8, "near_means_within_angstrom": 0.35}, "Sn–Al": {"least_angstrom": 2.8, "mean_angstrom": 2.88, "film_atoms": 10, "film_atoms_near_the_least": 10, "near_means_within_angstrom": 0.35}}, "in_the_top_angstrom_of_a_cell_of_the_bare_face": "1 Al", "area_angstrom2": 93.1, "film_principal_strains": [0.0204, -0.014], "angle_as_laid_between_film_shortest_in_plane_bond_and_face_shortest_repeat_degrees": 14.6, "k_mesh": [4, 2, 1], "crystals": ["AlB₂ is indexed in P6/mmm, with a = 2.994 Å, c = 3.259 Å, as DFT relaxed it. It started from the Materials Project's entry mp-944, which PET-MAD relaxed first."], "structure_relaxed_by_PET_MAD": {"cell_angstrom": [[-5.987, 0.0, 0.0], [0.0, -15.555, 0.0], [0.0, 0.0, 30.495]], "elements": ["B", "B", "B", "B", "B", "B", "B", "B", "B", "B", "B", "B", "B", "B", "B", "B", "B", "B", "B", "B", "B", "B", "B", "B", "Al", "Al", "Al", "Al", "Al", "Al", "Al", "Al", "Al", "Al", "Al", "Al", "B", "B", "B", "B", "B", "B", "B", "B", "B", "B", "B", "B", "B", "B", "B", "B", "B", "B", "B", "B", "B", "B", "B", "B", "Al", "Al", "Al", "Al", "Al", "Al", "Al", "Al", "Al", "Al", "Al", "Al", "B", "B", "B", "B", "B", "B", "B", "B", "B", "B", "B", "B", "B", "B", "B", "B", "B", "B", "B", "B", "B", "B", "B", "B", "Al", "Al", "Al", "Al", "Al", "Al", "Al", "Al", "Al", "Al", "Al", "Al", "Sn", "Sn", "Sn", "Sn", "Sn", "Sn", "Sn", "Sn", "Sn", "Sn", "Sn", "Sn", "Sn", "Sn", "Sn", "Sn", "Sn", "Sn", "Sn", "Sn", "Sn", "Sn", "Sn", "Sn", "Sn", "Sn", "Sn", "Sn", "Sn", "Sn", "Sn", "Sn", "Sn", "Sn", "Sn", "Sn", "Sn", "Sn", "Sn", "Sn"], "positions_angstrom": [[-2.985, -12.101, 5.5], [-5.979, -12.101, 5.5], [-1.488, -9.509, 5.5], [-2.985, -6.916, 5.5], [-4.482, -9.509, 5.5], [-5.979, -6.916, 5.5], [-1.488, -4.324, 5.5], [-2.985, -1.732, 5.5], [-4.482, -4.324, 5.5], [-5.979, -1.732, 5.5], [-1.488, -14.694, 5.5], [-4.482, -14.694, 5.5], [-4.482, -11.238, 5.5], [-1.489, -11.238, 5.5], [-2.985, -8.645, 5.5], [-4.482, -6.052, 5.5], [-5.979, -8.645, 5.5], [-1.489, -6.052, 5.5], [-2.985, -3.46, 5.5], [-4.482, -0.868, 5.5], [-5.979, -3.46, 5.5], [-1.489, -0.868, 5.5], [-2.985, -13.83, 5.5], [-5.979, -13.83, 5.5], [-4.482, -12.964, 6.964], [-1.488, -12.964, 6.964], [-2.985, -10.372, 6.964], [-4.482, -7.78, 6.964], [-5.978, -10.372, 6.964], [-1.488, -7.78, 6.964], [-2.985, -5.187, 6.964], [-4.482, -2.595, 6.964], [-5.978, -5.187, 6.964], [-1.488, -2.595, 6.964], [-2.985, -0.002, 6.964], [-5.978, -0.002, 6.964], [-2.994, -12.098, 8.723], [0.0, -12.098, 8.723], [-1.497, -9.506, 8.723], [-2.994, -6.913, 8.723], [-4.49, -9.506, 8.723], [0.0, -6.913, 8.723], [-1.497, -4.321, 8.723], [-2.994, -1.728, 8.723], [-4.49, -4.321, 8.723], [0.0, -1.728, 8.723], [-1.497, -14.691, 8.723], [-4.49, -14.691, 8.723], [-4.49, -11.234, 8.723], [-1.497, -11.234, 8.723], [-2.994, -8.642, 8.723], [-4.49, -6.049, 8.723], [0.0, -8.642, 8.723], [-1.497, -6.049, 8.723], [-2.994, -3.457, 8.723], [-4.49, -0.864, 8.723], [0.0, -3.457, 8.723], [-1.497, -0.864, 8.723], [-2.994, -13.826, 8.723], [0.0, -13.826, 8.723], [-4.493, -12.959, 10.342], [-1.5, -12.958, 10.334], [-2.997, -10.371, 10.341], [-4.494, -7.784, 10.334], [-0.004, -10.371, 10.341], [-1.5, -7.784, 10.342], [-2.996, -5.19, 10.321], [-4.493, -2.594, 10.32], [-0.004, -5.19, 10.322], [-1.5, -2.594, 10.32], [-2.997, 0.004, 10.32], [-0.003, 0.003, 10.32], [-2.986, -12.102, 11.99], [-5.983, -12.102, 11.99], [-1.491, -9.514, 11.994], [-2.99, -6.915, 12.002], [-4.484, -9.515, 11.956], [-5.979, -6.915, 12.004], [-1.49, -4.328, 11.94], [-2.987, -1.736, 11.954], [-4.483, -4.326, 11.947], [-5.981, -1.736, 11.955], [-1.49, -14.701, 11.924], [-4.484, -14.702, 11.95], [-4.484, -11.239, 11.994], [-1.491, -11.238, 11.955], [-2.99, -8.651, 11.988], [-4.484, -6.052, 11.924], [-5.98, -8.651, 11.99], [-1.491, -6.051, 11.951], [-2.988, -3.462, 11.955], [-4.484, -0.87, 11.936], [-5.981, -3.462, 11.955], [-1.49, -0.872, 11.943], [-2.986, -13.838, 12.002], [-5.983, -13.837, 12.001], [-4.487, -12.992, 13.579], [-1.492, -13.001, 13.583], [-2.996, -10.379, 13.686], [-4.486, -7.754, 13.579], [-5.991, -10.375, 13.685], [-1.494, -7.761, 13.573], [-2.992, -5.158, 13.587], [-4.487, -2.588, 13.544], [-5.975, -5.157, 13.587], [-1.494, -2.601, 13.543], [-2.979, -15.591, 13.585], [-5.985, -15.589, 13.586], [-7.415, -11.716, 16.061], [-7.438, -14.853, 15.976], [-7.424, -17.948, 16.28], [-7.434, -21.047, 16.04], [-7.414, -24.194, 16.206], [-4.421, -12.124, 16.219], [-4.445, -15.272, 16.031], [-4.431, -18.374, 16.283], [-4.441, -21.47, 15.97], [-4.421, -24.603, 16.056], [-4.398, -10.155, 19.155], [-4.399, -13.289, 19.164], [-4.403, -16.379, 19.144], [-4.401, -19.525, 19.19], [-4.399, -22.601, 19.133], [-7.39, -10.642, 19.157], [-7.391, -13.75, 19.132], [-7.396, -16.829, 19.193], [-7.393, -19.973, 19.145], [-7.391, -23.066, 19.166], [-7.391, -11.575, 22.062], [-7.391, -14.686, 22.062], [-7.391, -17.796, 22.062], [-7.391, -20.907, 22.062], [-7.391, -24.018, 22.062], [-4.398, -12.352, 22.062], [-4.398, -15.463, 22.062], [-4.398, -18.574, 22.062], [-4.398, -21.685, 22.062], [-4.398, -24.796, 22.062], [-4.398, -10.019, 24.995], [-4.398, -13.13, 24.995], [-4.398, -16.241, 24.995], [-4.398, -19.352, 24.995], [-4.398, -22.463, 24.995], [-7.392, -10.797, 24.995], [-7.392, -13.908, 24.995], [-7.392, -17.019, 24.995], [-7.392, -20.13, 24.995], [-7.392, -23.241, 24.995]]}, "structure_relaxed_by_DFT": {"cell_angstrom": [[-5.987, 0.0, 0.0], [0.0, -15.555, 0.0], [0.0, 0.0, 30.495]], "elements": ["B", "B", "B", "B", "B", "B", "B", "B", "B", "B", "B", "B", "B", "B", "B", "B", "B", "B", "B", "B", "B", "B", "B", "B", "Al", "Al", "Al", "Al", "Al", "Al", "Al", "Al", "Al", "Al", "Al", "Al", "B", "B", "B", "B", "B", "B", "B", "B", "B", "B", "B", "B", "B", "B", "B", "B", "B", "B", "B", "B", "B", "B", "B", "B", "Al", "Al", "Al", "Al", "Al", "Al", "Al", "Al", "Al", "Al", "Al", "Al", "B", "B", "B", "B", "B", "B", "B", "B", "B", "B", "B", "B", "B", "B", "B", "B", "B", "B", "B", "B", "B", "B", "B", "B", "Al", "Al", "Al", "Al", "Al", "Al", "Al", "Al", "Al", "Al", "Al", "Al", "Sn", "Sn", "Sn", "Sn", "Sn", "Sn", "Sn", "Sn", "Sn", "Sn", "Sn", "Sn", "Sn", "Sn", "Sn", "Sn", "Sn", "Sn", "Sn", "Sn", "Sn", "Sn", "Sn", "Sn", "Sn", "Sn", "Sn", "Sn", "Sn", "Sn", "Sn", "Sn", "Sn", "Sn", "Sn", "Sn", "Sn", "Sn", "Sn", "Sn"], "positions_angstrom": [[-2.985, -12.101, 5.5], [-5.979, -12.101, 5.5], [-1.488, -9.509, 5.5], [-2.985, -6.916, 5.5], [-4.482, -9.509, 5.5], [-5.979, -6.916, 5.5], [-1.488, -4.324, 5.5], [-2.985, -1.732, 5.5], [-4.482, -4.324, 5.5], [-5.979, -1.732, 5.5], [-1.488, -14.694, 5.5], [-4.482, -14.694, 5.5], [-4.482, -11.238, 5.5], [-1.489, -11.238, 5.5], [-2.985, -8.645, 5.5], [-4.482, -6.052, 5.5], [-5.979, -8.645, 5.5], [-1.489, -6.052, 5.5], [-2.985, -3.46, 5.5], [-4.482, -0.868, 5.5], [-5.979, -3.46, 5.5], [-1.489, -0.868, 5.5], [-2.985, -13.83, 5.5], [-5.979, -13.83, 5.5], [-4.482, -12.964, 6.964], [-1.488, -12.964, 6.964], [-2.985, -10.372, 6.964], [-4.482, -7.78, 6.964], [-5.978, -10.372, 6.964], [-1.488, -7.78, 6.964], [-2.985, -5.187, 6.964], [-4.482, -2.595, 6.964], [-5.978, -5.187, 6.964], [-1.488, -2.595, 6.964], [-2.985, -0.002, 6.964], [-5.978, -0.002, 6.964], [-2.994, -12.098, 8.723], [0.0, -12.098, 8.723], [-1.497, -9.506, 8.723], [-2.994, -6.913, 8.723], [-4.49, -9.506, 8.723], [0.0, -6.913, 8.723], [-1.497, -4.321, 8.723], [-2.994, -1.728, 8.723], [-4.49, -4.321, 8.723], [0.0, -1.728, 8.723], [-1.497, -14.691, 8.723], [-4.49, -14.691, 8.723], [-4.49, -11.234, 8.723], [-1.497, -11.234, 8.723], [-2.994, -8.642, 8.723], [-4.49, -6.049, 8.723], [0.0, -8.642, 8.723], [-1.497, -6.049, 8.723], [-2.994, -3.457, 8.723], [-4.49, -0.864, 8.723], [0.0, -3.457, 8.723], [-1.497, -0.864, 8.723], [-2.994, -13.826, 8.723], [0.0, -13.826, 8.723], [-4.488, -12.956, 10.323], [-1.495, -12.952, 10.318], [-2.991, -10.37, 10.33], [-4.488, -7.788, 10.318], [0.002, -10.37, 10.33], [-1.495, -7.784, 10.323], [-2.993, -5.19, 10.313], [-4.488, -2.591, 10.312], [0.003, -5.19, 10.313], [-1.494, -2.596, 10.312], [-2.991, 0.004, 10.312], [0.001, 0.004, 10.312], [-2.982, -12.098, 11.994], [-5.982, -12.097, 11.998], [-1.488, -9.511, 12.014], [-2.988, -6.91, 12.008], [-4.481, -9.507, 11.975], [-5.976, -6.91, 12.01], [-1.489, -4.323, 11.966], [-2.987, -1.732, 11.985], [-4.482, -4.323, 11.971], [-5.979, -1.732, 11.981], [-1.488, -14.696, 11.951], [-4.482, -14.702, 11.973], [-4.482, -11.233, 12.014], [-1.488, -11.238, 11.976], [-2.988, -8.648, 11.999], [-4.481, -6.049, 11.952], [-5.976, -8.647, 11.996], [-1.488, -6.042, 11.973], [-2.986, -3.457, 11.98], [-4.482, -0.866, 11.964], [-5.98, -3.458, 11.984], [-1.488, -0.866, 11.972], [-2.983, -13.834, 12.009], [-5.981, -13.834, 12.009], [-4.478, -12.984, 13.622], [-1.486, -12.999, 13.637], [-2.982, -10.38, 13.71], [-4.479, -7.749, 13.637], [-5.978, -10.368, 13.71], [-1.485, -7.762, 13.621], [-2.99, -5.165, 13.66], [-4.481, -2.599, 13.631], [-5.966, -5.17, 13.658], [-1.488, -2.591, 13.63], [-2.974, -15.574, 13.657], [-5.981, -15.581, 13.657], [-7.414, -11.542, 16.111], [-7.435, -14.728, 16.115], [-7.408, -17.838, 16.408], [-7.437, -20.906, 16.177], [-7.418, -24.026, 16.334], [-4.419, -12.304, 16.345], [-4.444, -15.426, 16.179], [-4.414, -18.494, 16.406], [-4.442, -21.602, 16.113], [-4.425, -24.788, 16.109], [-4.411, -10.142, 19.184], [-4.409, -13.284, 19.237], [-4.41, -16.379, 19.182], [-4.41, -19.526, 19.259], [-4.41, -22.609, 19.184], [-7.404, -10.645, 19.188], [-7.402, -13.734, 19.186], [-7.403, -16.82, 19.262], [-7.403, -19.967, 19.183], [-7.403, -23.062, 19.236], [-7.399, -11.569, 22.128], [-7.399, -14.68, 22.128], [-7.399, -17.79, 22.128], [-7.399, -20.901, 22.128], [-7.399, -24.012, 22.128], [-4.406, -12.346, 22.128], [-4.406, -15.457, 22.128], [-4.406, -18.568, 22.128], [-4.406, -21.679, 22.128], [-4.406, -24.79, 22.128], [-4.406, -10.013, 25.061], [-4.406, -13.124, 25.061], [-4.406, -16.235, 25.061], [-4.406, -19.346, 25.061], [-4.406, -22.457, 25.061], [-7.399, -10.791, 25.061], [-7.399, -13.902, 25.061], [-7.399, -17.013, 25.061], [-7.399, -20.124, 25.061], [-7.399, -23.235, 25.061]]}, "run_times": ["search of a film's placings with PET-MAD (148 atoms): 60 s on 16 vCPUs (Intel Xeon).", "r²SCAN+rVV10 relaxation of a slab, 5 runs (40 to 148 atoms): 121 to 298 s each on 16 vCPUs (AMD EPYC, Intel Xeon)."]}